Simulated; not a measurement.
{"series": "A free film of a compound in the phase rutile (P4₂/mnm) with (101) faces, 6 layers of cations thick, in a 2×1 cell, at its crystal's own lattice, with 2 × (O added as a peroxide) on each face of the cell", "what_changes": "the compound", "about": "These values are gathered from the members' own records, and the series may have further members that aren't given here. A pair of members is compared in the methods that have both. The methods disagree on it if two put it in opposite orders, each by more than any stated margin, and it's otherwise too close to tell if one is within that margin. Signs are counted likewise. A percentage is null where the mean size is within the margin. Agreement between methods doesn't show that they're right.", "quantities": [{"quantity": "the mean surface energy of its two faces, against free O2 at 0 K, in J/m²", "methods_and_checks": ["Single points, in VASP unless another code is named, on r²SCAN+rVV10 structures that the learned potential PET-MAD searched, at 0 K with static nuclei. One-shot HSE06 is HSE06's energy and levels on r²SCAN+rVV10's orbitals, without self-consistency. It hasn't been checked against measurements. A search with twice the effort, from another seed, found a lower form, by over 0.02 J/m², in 3 of 34 films with an ending or moved ions that keep their phase. The largest gain was 0.09 J/m², or 8% of their mean surface energy. The records give the forms so found, but a film with no such start may have missed as much."], "members": [{"member": "TiO2", "note": "A triplet of the film was tried, and didn't converge.", "r²SCAN+rVV10": 1.594, "r²SCAN": 1.438, "PBEsol": 1.212, "LDA": 1.258, "one-shot HSE06": 1.453}, {"member": "GeO2", "r²SCAN+rVV10": 2.399, "r²SCAN": 2.201, "PBEsol": 1.916, "LDA": 2.03, "one-shot HSE06": 2.103}], "agreement": {"margin": 0.02, "all methods": {"on_each_member's_sign": {"agree": 2, "disagree": 0}, "on_each_pair's_order": {"agree": 1, "disagree": 0}}, "r²SCAN against r²SCAN+rVV10": {"on_each_member's_sign": {"agree": 2, "disagree": 0}, "on_each_pair's_order": {"agree": 1, "disagree": 0}, "mean_difference": -0.177, "mean_absolute_difference_as_percent_of_the_mean_size": 8.9, "mean_absolute_difference_in_changes_between_members_as_percent_of_their_mean_size": 5.2}, "PBEsol against r²SCAN+rVV10": {"on_each_member's_sign": {"agree": 2, "disagree": 0}, "on_each_pair's_order": {"agree": 1, "disagree": 0}, "mean_difference": -0.433, "mean_absolute_difference_as_percent_of_the_mean_size": 21.7, "mean_absolute_difference_in_changes_between_members_as_percent_of_their_mean_size": 12.5}, "LDA against r²SCAN+rVV10": {"on_each_member's_sign": {"agree": 2, "disagree": 0}, "on_each_pair's_order": {"agree": 1, "disagree": 0}, "mean_difference": -0.353, "mean_absolute_difference_as_percent_of_the_mean_size": 17.7, "mean_absolute_difference_in_changes_between_members_as_percent_of_their_mean_size": 4.1}, "one-shot HSE06 against r²SCAN+rVV10": {"on_each_member's_sign": {"agree": 2, "disagree": 0}, "on_each_pair's_order": {"agree": 1, "disagree": 0}, "mean_difference": -0.218, "mean_absolute_difference_as_percent_of_the_mean_size": 10.9, "mean_absolute_difference_in_changes_between_members_as_percent_of_their_mean_size": 19.3}}}, {"quantity": "the film's energy over the compound's usual crystal, against free O2 at 0 K, in meV per cation", "methods_and_checks": ["Single points, in VASP unless another code is named, on r²SCAN+rVV10 structures that the learned potential PET-MAD searched, at 0 K with static nuclei. One-shot HSE06 is HSE06's energy and levels on r²SCAN+rVV10's orbitals, without self-consistency. It hasn't been checked against measurements. A search with twice the effort, from another seed, found a lower form, by over 0.02 J/m², in 3 of 34 films with an ending or moved ions that keep their phase. The largest gain was 0.09 J/m², or 8% of their mean surface energy. The records give the forms so found, but a film with no such start may have missed as much."], "members": [{"member": "TiO2", "note": "A triplet of the film was tried, and didn't converge.", "r²SCAN+rVV10": 414.2, "r²SCAN": 373.8, "PBEsol": 315.0, "LDA": 327.0, "one-shot HSE06": 377.6}, {"member": "GeO2", "r²SCAN+rVV10": 578.0, "r²SCAN": 530.4, "PBEsol": 461.7, "LDA": 489.0, "one-shot HSE06": 506.8}], "agreement": {"margin": 3.0, "all methods": {"on_each_member's_sign": {"agree": 2, "disagree": 0}, "on_each_pair's_order": {"agree": 1, "disagree": 0}}, "r²SCAN against r²SCAN+rVV10": {"on_each_member's_sign": {"agree": 2, "disagree": 0}, "on_each_pair's_order": {"agree": 1, "disagree": 0}, "mean_difference": -44.0, "mean_absolute_difference_as_percent_of_the_mean_size": 8.9, "mean_absolute_difference_in_changes_between_members_as_percent_of_their_mean_size": 4.4}, "PBEsol against r²SCAN+rVV10": {"on_each_member's_sign": {"agree": 2, "disagree": 0}, "on_each_pair's_order": {"agree": 1, "disagree": 0}, "mean_difference": -108.0, "mean_absolute_difference_as_percent_of_the_mean_size": 21.7, "mean_absolute_difference_in_changes_between_members_as_percent_of_their_mean_size": 10.4}, "LDA against r²SCAN+rVV10": {"on_each_member's_sign": {"agree": 2, "disagree": 0}, "on_each_pair's_order": {"agree": 1, "disagree": 0}, "mean_difference": -88.1, "mean_absolute_difference_as_percent_of_the_mean_size": 17.8, "mean_absolute_difference_in_changes_between_members_as_percent_of_their_mean_size": 1.1}, "one-shot HSE06 against r²SCAN+rVV10": {"on_each_member's_sign": {"agree": 2, "disagree": 0}, "on_each_pair's_order": {"agree": 1, "disagree": 0}, "mean_difference": -53.9, "mean_absolute_difference_as_percent_of_the_mean_size": 10.9, "mean_absolute_difference_in_changes_between_members_as_percent_of_their_mean_size": 21.1}}}, {"quantity": "the film's gap, in eV", "methods_and_checks": ["Single points, in VASP unless another code is named, on r²SCAN+rVV10 structures that the learned potential PET-MAD searched, at 0 K with static nuclei. One-shot HSE06 is HSE06's energy and levels on r²SCAN+rVV10's orbitals, without self-consistency. The crystals' ionisation energies in HSE06, one-shot or self-consistent, against 9 from photoemission on oxides and GaN: 7% off on average (our mark is 10%), and 3 are too large in size; the changes between them are 71% off (mark 50%), and 24 of 27 go the right way. This missed our marks. A search with twice the effort, from another seed, found a lower form, by over 0.02 J/m², in 3 of 34 films with an ending or moved ions that keep their phase. The largest gain was 0.09 J/m², or 8% of their mean surface energy. The records give the forms so found, but a film with no such start may have missed as much. One-shot gaps are wider than self-consistent ones by 10% in TiO2, 32% in CeO2, and within 5% of them in our other compounds that had both."], "members": [{"member": "TiO2", "note": "A triplet of the film was tried, and didn't converge.", "r²SCAN+rVV10": 2.17, "one-shot HSE06": 3.88}, {"member": "GeO2", "r²SCAN+rVV10": 1.27, "one-shot HSE06": 2.52}], "agreement": {"margin": 0.05, "one-shot HSE06 against r²SCAN+rVV10": {"on_each_member's_sign": {"agree": 2, "disagree": 0}, "on_each_pair's_order": {"agree": 1, "disagree": 0}, "mean_difference": 1.48, "mean_absolute_difference_as_percent_of_the_mean_size": 86.0, "mean_absolute_difference_in_changes_between_members_as_percent_of_their_mean_size": 51.1}}}, {"quantity": "the crystal's ionisation energy through the film's faces, as their mean, in eV", "methods_and_checks": ["Single points, in VASP unless another code is named, on r²SCAN+rVV10 structures that the learned potential PET-MAD searched, at 0 K with static nuclei. One-shot HSE06 is HSE06's energy and levels on r²SCAN+rVV10's orbitals, without self-consistency. The crystals' ionisation energies in HSE06, one-shot or self-consistent, against 9 from photoemission on oxides and GaN: 7% off on average (our mark is 10%), and 3 are too large in size; the changes between them are 71% off (mark 50%), and 24 of 27 go the right way. This missed our marks. A search with twice the effort, from another seed, found a lower form, by over 0.02 J/m², in 3 of 34 films with an ending or moved ions that keep their phase. The largest gain was 0.09 J/m², or 8% of their mean surface energy. The records give the forms so found, but a film with no such start may have missed as much. One-shot gaps are wider than self-consistent ones by 10% in TiO2, 32% in CeO2, and within 5% of them in our other compounds that had both."], "members": [{"member": "TiO2", "note": "A triplet of the film was tried, and didn't converge.", "r²SCAN+rVV10": 7.37, "one-shot HSE06": 8.06}, {"member": "GeO2", "r²SCAN+rVV10": 9.08, "one-shot HSE06": 9.98}], "agreement": {"margin": 0.05, "one-shot HSE06 against r²SCAN+rVV10": {"on_each_member's_sign": {"agree": 2, "disagree": 0}, "on_each_pair's_order": {"agree": 1, "disagree": 0}, "mean_difference": 0.795, "mean_absolute_difference_as_percent_of_the_mean_size": 9.7, "mean_absolute_difference_in_changes_between_members_as_percent_of_their_mean_size": 12.3}}}, {"quantity": "the energy of the change from the bare film, against free O2 at 0 K, in eV for each (O added as a peroxide)", "methods_and_checks": ["Single points, in VASP unless another code is named, on r²SCAN+rVV10 structures that the learned potential PET-MAD searched, at 0 K with static nuclei. One-shot HSE06 is HSE06's energy and levels on r²SCAN+rVV10's orbitals, without self-consistency. It hasn't been checked against measurements. A search with twice the effort, from another seed, found a lower form, by over 0.02 J/m², in 3 of 34 films with an ending or moved ions that keep their phase. The largest gain was 0.09 J/m², or 8% of their mean surface energy. The records give the forms so found, but a film with no such start may have missed as much."], "members": [{"member": "TiO2", "note": "A triplet of the film was tried, and didn't converge.", "r²SCAN+rVV10": 0.204, "r²SCAN": 0.311, "PBEsol": 0.13, "LDA": -0.165, "one-shot HSE06": 0.544}, {"member": "GeO2", "r²SCAN+rVV10": 0.484, "r²SCAN": 0.593, "PBEsol": 0.446, "LDA": 0.124, "one-shot HSE06": 0.725}], "agreement": {"margin": 0.03, "all methods": {"on_each_member's_sign": {"agree": 1, "disagree": 1}, "on_each_pair's_order": {"agree": 1, "disagree": 0}}, "r²SCAN against r²SCAN+rVV10": {"on_each_member's_sign": {"agree": 2, "disagree": 0}, "on_each_pair's_order": {"agree": 1, "disagree": 0}, "mean_difference": 0.108, "mean_absolute_difference_as_percent_of_the_mean_size": 31.4, "mean_absolute_difference_in_changes_between_members_as_percent_of_their_mean_size": 0.7}, "PBEsol against r²SCAN+rVV10": {"on_each_member's_sign": {"agree": 2, "disagree": 0}, "on_each_pair's_order": {"agree": 1, "disagree": 0}, "mean_difference": -0.056, "mean_absolute_difference_as_percent_of_the_mean_size": 16.3, "mean_absolute_difference_in_changes_between_members_as_percent_of_their_mean_size": 12.9}, "LDA against r²SCAN+rVV10": {"on_each_member's_sign": {"agree": 1, "disagree": 1}, "on_each_pair's_order": {"agree": 1, "disagree": 0}, "mean_difference": -0.364, "mean_absolute_difference_as_percent_of_the_mean_size": 106.0, "mean_absolute_difference_in_changes_between_members_as_percent_of_their_mean_size": 3.2}, "one-shot HSE06 against r²SCAN+rVV10": {"on_each_member's_sign": {"agree": 2, "disagree": 0}, "on_each_pair's_order": {"agree": 1, "disagree": 0}, "mean_difference": 0.291, "mean_absolute_difference_as_percent_of_the_mean_size": 84.4, "mean_absolute_difference_in_changes_between_members_as_percent_of_their_mean_size": 35.4}}}, {"quantity": "the mean surface stress, in N/m", "methods_and_checks": ["Single points, in VASP unless another code is named, on r²SCAN+rVV10 structures that the learned potential PET-MAD searched, at 0 K with static nuclei. One-shot HSE06 is HSE06's energy and levels on r²SCAN+rVV10's orbitals, without self-consistency. It hasn't been checked against measurements. A search with twice the effort, from another seed, found a lower form, by over 0.02 J/m², in 3 of 34 films with an ending or moved ions that keep their phase. The largest gain was 0.09 J/m², or 8% of their mean surface energy. The records give the forms so found, but a film with no such start may have missed as much."], "members": [{"member": "TiO2", "note": "A triplet of the film was tried, and didn't converge.", "r²SCAN+rVV10": 2.64}, {"member": "GeO2", "r²SCAN+rVV10": -0.41}]}]}